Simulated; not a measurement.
{"formula": "Ti4AlGe6Si", "space_group": "I-4m2", "property": "plasma frequency and Fermi velocity", "method": {"name": "r²SCAN", "program": "The DFT code and BoltzTraP2 26.3.1", "known_error": "In our tests on 28 metals, its plasma frequencies missed the measured ones by 13% in the median and were mostly too high, most of all in the magnets Fe and FeSn, at 1.7 and 2.6 times the measured."}, "notes": ["BoltzTraP2 interpolated the bands from 1872 irreducible k-points. The sums over the Fermi surface are at 300 K, without spin–orbit coupling. The plasma frequency is Drude's, unscreened. All electrons are taken to have one mean free path λ, which isn't calculated. Correlations that make electrons heavier are left out."], "structure": {"cell": {"a": 3.649, "c": 28.274}, "sites": [["Ti", "4e", 0, 0, 0.1785], ["Ti", "4f", 0, 0.5, 0.0751], ["Al", "2a", 0, 0, 0], ["Ge", "2b", 0, 0, 0.5], ["Ge", "2c", 0, 0.5, 0.25], ["Ge", "4e", 0, 0, 0.3446], ["Ge", "4f", 0, 0.5, 0.591], ["Si", "2d", 0, 0.5, 0.75]], "relaxed_in": "r²SCAN", "starting_structure": "a calculated one, made by putting other elements into a structure from the Materials Project or the Crystallography Open Database and relaxing it with the learned potential PET-OMat"}, "values": {"plasma_frequency_eV": 2.3, "rms_fermi_velocity_1e5_m_per_s": 3.75, "resistivity_times_mean_free_path_1e-16_ohm_m2": 36.5, "lowest_plasma_frequency_eV": 1.35, "highest_plasma_frequency_eV": 2.66, "resistivity_times_mean_free_path_along_best_axis_1e-16_ohm_m2": 27.5, "resistivity_times_mean_free_path_along_worst_axis_1e-16_ohm_m2": 105}, "ground_state": {"method": "r²SCAN", "program": "dft", "energy_above_hull_meV_per_atom": 19, "magnetic_order": "none"}, "notes_on_the_results": {"notes": ["The plasma frequency is 2.66 eV in the ab plane and 1.35 along c, with a root mean square of 2.30. On their own k-mesh, these sums have 0.23 states per eV and atom at the Fermi level.", "The resistivity times λ is 27.5 × 10⁻¹⁶ Ω m² in the ab plane and 105 along c, with a harmonic mean of 36.5."]}, "run_times": {"this_property": ["r²SCAN single point with band energies (12 atoms, 256 k-points, bands at 51 k-points): 22 s on 4 vCPUs (AMD EPYC).", "r²SCAN single point with band energies, 8 runs (12 atoms, 256 k-points): from 15 s (bands at 132 k-points) to 88 s (bands at 1,872 k-points) on 16 vCPUs (AMD EPYC), summing to 4.8 min.", "BoltzTraP2, band interpolation and Boltzmann transport, 5 runs (12 atoms): from 2 s (5 bands, 51 irreducible k-points) to 21 s (6 bands, 1,872 irreducible k-points) on 4 vCPUs (AMD EPYC), summing to 31 s.", "Together these used 81 vCPU-minutes."]}}